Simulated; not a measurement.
{"film": "amorphous In–Ga–Zn oxide (In:Ga:Zn = 5:1:3)", "defect": "an oxygen vacancy", "method": "Plane-wave PAW DFT in VASP 6.6.1, with the potentials In_d, Ga_d_GW, Zn, O and H, at 450 eV, in a periodic amorphous cell of about 72 metal atoms, made self-consistent at the one k-point (¼, ¼, ¼). Each run begins with a rough one in PBEsol, which in a charged cell gives a BRMIX warning, as it starts from neutral atoms. Every run is a single point at a structure that r²SCAN relaxed in our DFT code, in a cell that a learned potential had quenched. A defect's structure is a minimum from a search about one site. It needn't be the lowest there, nor its charge the stable one. The cell has one defect for about 100 O, and a uniform background cancels any charge. Its O are matched to the perfect film's by the least movement, which also names any vacant site, and a distance from the defect is from the nearest of that site and its H. r²SCAN and LAK are meta-GGAs, and HSE06 is a screened hybrid. A shift is a core electron's binding energy, as XPS sees it, less its element's mean in the perfect cell. An initial-state shift has no hole, and is that of the depth of r²SCAN's 1s level, for the metals too. A shift with the hole comes from the cost in total energy of taking an electron from one atom's O 1s, In 3d, Ga 2p or Zn 2p shell and out of the cell, while the valence electrons relax, without spin, and the atoms and the other core electrons are held. That cost less the 1s level's depth is set against its mean over eight O, or two atoms of that metal, drawn at random from the perfect cell, and the difference is added to the initial-state shift. A defect's cell is aligned with the perfect one on the levels of the half of the atoms that lie furthest from the defect. The atoms described are any hydroxyl's O, the nearest metal to any H on metal and, where electrons are trapped, the nearby metal or pair of metals whose spheres gain most s electrons in r²SCAN. Beside an H, those must also match the metals that hold the electrons in our DFT code. If that leaves no O or no metal, the most changed one is added, which is that within 4 Å whose 1s level the defect moves most, up or down. In, Ga and Zn count as bonded to O within 2.65, 2.35 and 2.5 Å, and to H within 2.45, 2.2 and 2.25, and H to O within 1.3.", "film's_making": "The film is modelled by 6 cubic, periodic and stoichiometric cells of 168 atoms, with no surface and no hydrogen of their own. A learned potential cooled each from a melt, at 10 K/ps from 1,900 to 700 K, at no pressure. 2 more of this film's cells were dropped for beginning to crystallise. r²SCAN relaxed the cells to zero pressure, though a cube keeps a shear stress of about 1 GPa, and aged them: it put a vacancy (neutral, and +2) or a proton at each O, or a hydride beside each metal atom, relaxed, undid that and relaxed again, and kept any form that was over 0.04 eV lower with no O–O or metal–metal bond. A wider search can still find lower ones. A sputtered or ALD film isn't made so, and its structure may differ.", "known_errors": "An initial-state shift can have the wrong sign beside a defect: in our first 450 or so defects, r²SCAN's hole added 0.4 to 1.0 eV at a hydroxyl, and took 0.3 to 1.0 eV from a metal with trapped electrons, 0.2 ± 0.1 from a hydride's metal and 0.1 ± 0.2 from an O beside a vacancy. Beside a charged defect that was alone, with no free carriers, the shifts would be roughly 0.2 eV higher for each positive charge and lower for each negative one, which can be 100% of them, and that isn't added. The few drawn atoms leave the zero of the shifts with a hole unsure by about 0.04 eV, or 8% of a shift of 0.5 eV. In five defects' cells, a cutoff of 600 eV or four k-points moved r²SCAN's shifts by at most 0.01 eV, or 2% of their mean size. Between gases, such shifts were within about 5% of those of PySCF with all electrons, though each metal had only two or three gases. No larger cell was tried, and no second code has repeated a film.", "lab_check": "Against hydroxyls' measured O 1s shifts in eight crystalline hydroxides and oxyhydroxides, r²SCAN's were 14% (0.16 eV) off on average, mostly too small, which passes our bar of 25%. LAK's and HSE06's were 12% off. In amorphous InGaZnO₄, ZnGa₂O₄ and ZnAl₂O₄, seven separations of O 1s from a metal's line, less the same in that metal's own oxide, were 92% (0.23 eV) off in r²SCAN, which misses that bar, though the sources themselves scatter by 0.1 to 0.3 eV. The shifts of metal–metal bonds in GaSe and InSe had the right sign and were 33% too small, but are too few for a test. No shift at a vacancy or a hydride was checked.", "series": "XPS shifts: oxygen vacancies in amorphous In–Ga–Zn oxide (In:Ga:Zn = 5:1:3)", "cell": {"name": "cell 3, site 125", "atoms_with_no_defect": "In40 Ga8 Zn24 O96", "side_Å": 12.96, "film's_density_g/cm³": 6.31}, "charge": "0", "metals_about_the_vacant_site_in_the_perfect_film": "In4", "atoms_within_4_Å_of_the_defect_or_described_below,_by_their_numbers_in_this_cell,_xyz_in_Å": "the vacant site: 0.00 0.00 0.00; In 24: 0.75 -1.22 -1.09; In 0: -1.72 0.46 -1.28; In 34: 1.17 2.02 -0.07; O 159: -0.86 2.25 -0.73; In 22: -0.67 0.23 2.43; O 166: 0.72 1.66 2.00; O 119: -1.32 -1.59 -1.76; O 118: 0.67 -1.47 2.28; O 88: 3.02 1.16 0.32; O 137: -3.40 -0.13 -0.27; O 147: 0.87 -0.66 -3.25; O 127: 0.54 -3.38 -0.72; O 94: -2.19 1.63 2.21; O 91: 1.64 2.18 -2.23; O 121: 2.83 -1.94 -1.45; In 6: 0.21 -3.45 1.39; O 140: -1.86 -3.11 0.89; Zn 50: 2.75 -1.64 2.12; O 120: -1.77 0.71 -3.40", "about_this_form": ["In r²SCAN this form's highest filled level lies 0.3 to 0.7 eV under the conduction edge. "], "atoms": [{"line": "O 1s of atom 159", "is": "the most changed O within 4 Å", "neighbours_(and_how_many_O_each_metal_has)": "Ga at 1.85 Å (4 O), In at 2.06 Å (4 O), In at 2.14 Å (5 O)", "from_the_defect_Å": 2.52, "in_the_perfect_film": "Ga at 1.82 Å (4 O), In at 2.08 Å (5 O), In at 2.18 Å (6 O)", "moved_from_there_Å": 0.21, "initial-state_shift_in_r²SCAN_eV": 0.29, "of_which_the_change_from_the_perfect_film_eV": 0.42, "shift_with_the_hole_eV": {"r²SCAN": 0.18, "LAK": 0.17, "HSE06": 0.18}}, {"line": "In 3d of atom 24", "is": "a metal with a share of the trapped electrons", "neighbours": "O at 2.20, 2.21, 2.23 and 2.23 Å; nearest metal In at 2.99 Å", "from_the_defect_Å": 1.8, "in_the_perfect_film": "O at 2.10, 2.11, 2.12, 2.13 and 2.14 Å; nearest metal In at 3.13 Å", "moved_from_there_Å": 0.33, "s_electrons_gained_in_r²SCAN": 0.15, "initial-state_shift_in_r²SCAN_eV": 0.31, "of_which_the_change_from_the_perfect_film_eV": 0.15, "shift_with_the_hole_eV": {"r²SCAN": -0.49, "LAK": -0.48, "HSE06": -0.55}}], "other_atoms_within_4_Å": {"columns": "the atom (and its neighbours), its distance from the defect in Å, its initial-state shift in r²SCAN, and the change in that from the perfect film, in eV", "rows": ["In 0 (4 O, was 5 O) 2.19 0.54 0.37", "In 34 (5 O, was 6 O) 2.34 0.07 0.28", "In 22 (4 O, was 5 O) 2.53 0.60 0.31", "O 166 (In3) 2.69 -0.28 0.30", "O 119 (In4) 2.71 0.15 -0.09", "O 118 (In2Zn2) 2.79 0.51 0.18", "O 88 (In3) 3.25 -0.44 0.08", "O 137 (In3) 3.41 -0.01 0.04", "O 147 (In3Zn, was In2Zn) 3.43 -0.10 -0.03", "O 127 (In4) 3.50 -0.16 -0.20", "O 94 (InGaZn) 3.51 0.08 0.15", "O 91 (In2GaZn) 3.52 0.04 0.06", "O 121 (In4) 3.73 0.33 -0.18", "In 6 (6 O) 3.73 0.00 -0.05", "O 140 (In3Zn) 3.74 -0.14 -0.07", "Zn 50 (4 O) 3.84 0.51 0.10", "O 120 (In4) 3.90 0.27 0.03"]}, "initial-state_shifts_in_r²SCAN_of_the_cell's_95_O": {"mean_change_from_the_perfect_film_of_the_13_within_4_Å_eV": 0.05, "greatest_eV": {"here": 0.81, "at_the_same_sites_in_the_perfect_film": 0.79}, "number_over_+0.8_eV": {"here": 1, "at_the_same_sites_in_the_perfect_film": 0}}, "mean_seconds_for_one_hole_on_16_vCPUs,_with_the_last_two_starting_from_r²SCAN's_orbitals": {"the start in PBEsol": 334, "r²SCAN": 512, "LAK": 744, "HSE06": 3258}, "run_times": ["r²SCAN ground state, with core levels and field gradients, in VASP, 2 runs (167 to 168 atoms): 543 to 667 s each on 16 vCPUs (Intel Xeon).", "single points with a core hole in r²SCAN, then LAK, then HSE06, in VASP, 2 runs (167 atoms): 4,515 to 5,184 s each on 16 vCPUs (AMD EPYC, Intel Xeon).", "LAK ground state, with core levels and field gradients, in VASP (167 atoms): 1,115 s on 16 vCPUs (Intel Xeon).", "HSE06 ground state, with core levels and field gradients, in VASP (167 atoms): 3,820 s on 16 vCPUs (AMD EPYC)."]}